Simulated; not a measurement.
{"capacitor": "A film of tetragonal (P4mm) PbTiO₃ (001), 13 cation planes thick, ending in PbO, at the polar bulk's lattice, between Pt(001) electrodes", "model": "It's a periodic stack at 0 K, which starts as one domain with abrupt, coherent interfaces, though the search may move their outermost anions. One slab of the electrode joins the film's top to the next image's bottom, which shorts the capacitor. The cell's area is 15.0 Å², each plane has 1 of the film's cations, and the electrodes are strained onto it. All but three planes at each face of the film move sideways as one, so in its middle the octahedra can't tilt, nor the film polarise in its plane. Each electrode is centred on the fourfold axis of a simple perovskite's cell, and the stack is held to whatever symmetry it has.", "method": "Plane-wave PAW DFT in VASP 6.6.1 at 520 eV, with 6 irreducible k-points, Gaussian smearing of 0.15 eV and no spin. For each face the learned potential PET-MAD proposed structures, from the registries that keep a simple perovskite's fourfold axis, at one orientation of the electrode. The whole stack's atoms and its third cell vector were then relaxed in r²SCAN+rVV10, with PET-MAD proposing the steps. Every other method is a single point on that structure. A barrier is the distance from the Fermi level to the film's band edge, extrapolated to its outermost cations along the straight line of the electrostatic potential at its middle's atoms, whose slope is the field. In a polar (001) fluorite that line is fitted with a tail from each face, which falls to 31% a plane, so its field is the one that the middle would have without the faces' distortions. r²SCAN+rVV10's edges are those of a crystal that repeats the film's middle, on a Γ-centred mesh and without spin–orbit coupling. Each other method's edges are those, moved by its difference from r²SCAN+rVV10 in the bulk. r²SCAN+rVV10, PBEsol, LDA and RPBE, whose gaps are too small, are each self-consistent in the whole stack, as is TASK, whose gap is wider. The values with HSE06's edges keep r²SCAN+rVV10's potential and Fermi level in the stack. HSE06's shift of the bulk's edges is calculated with the PAW file Pb_d, and everything else with Pb_d_GW. The polarisation is the Berry phase of the crystal that repeats the middle, and the displacement field adds the electrons' response to the film's field, by PBEsol's optical permittivity. A layer's offset is null where it lacks a fifth or more of the bulk's anions. A contact is a pair within 1.2 times the sum of its covalent radii, and isn't a bond where anions lie between two metals.", "known_errors": "These ideal interfaces miss our marks against measured ones, which are rough, oxidised and full of defects. Our 52 barriers with HSE06's edges are a mean of 0.6 eV (28%) off, counting three that we couldn't calculate as wholly wrong, and their changes between electrodes 0.47 eV (94%), with 71% of signs right. In GaN the Fermi level always came out too near the valence band, by up to 1.2 eV. In our own tests, HSE06 in the whole stack differed from its edges alone by a mean of 0.15 eV, and by up to 0.7 (25%). An electrode twice as thick moved two stacks' barriers by up to 0.07 eV (3%), and Quantum ESPRESSO matched VASP's PBEsol barriers to a mean of 0.01 eV (under 1%). The barriers' changes on switching also miss our mark. Eight are a mean of 0.7 eV (130%) from measured ones, which is worse than guessing no change. SrRuO₃'s screening length on BaTiO₃ is 2.1 and 3.4 times two measured ones. An electrode twice as thick moved two stacks' changes by 0.05 eV (14 and 10%). Faces of nearly the same energy can have very different barriers, and the search can miss a lower one. Between HfO₂, Hf₀.₅Zr₀.₅O₂ and ZrO₂ on one electrode, beyond the usual shift between those films, 30% of the barriers differed by over 0.25 eV (14% of their mean), and the worst by 2.5 eV, which can reverse the change on switching. So such a difference may come from the face that was found, and not from the film or electrode.", "numerical_checks": "The relaxation took 8 DFT points, and left a largest force of 0.036 eV/Å. A single point with spin ended with no moment over 0.05 µB. A finer k-mesh moves PBEsol's barriers by up to 0.042 eV (2.5% of its gap), and the voltage across the film from -0.317 to -0.334 V (by 5%).", "the_film's_bulk": {"lattice": "stress-free", "atoms_in_its_cell": 5, "that_cell's_r²SCAN+rVV10_edges_A": [3.879, 3.879, 4.179], "angles_deg": [90.0, 90.0, 90.0], "gaps_eV": {"r²SCAN+rVV10": 2.04, "PBEsol": 1.7, "LDA": 1.64, "RPBE": 1.78, "TASK": 2.55, "HSE06": 2.94}, "the_polar_phase's_r²SCAN+rVV10_polarisation_across_the_film_uC_per_cm2": 91.8, "its_PBEsol_optical_permittivity": 6.77}, "the_electrodes": {"crystal": "fcc Pt", "face": "Pt(001)", "r²SCAN+rVV10_bulk_a_b_c_A": [3.935, 3.935, 3.935], "principal_strains_to_fit_the_film_percent": [-1.4, -1.4], "atomic_planes": 5, "atoms_in_its_first_plane": {"Pt": 2}}, "on_switching": {"about": "The downward state is the upward one inverted. Each electrode keeps one registry in both polarities, but its bonding can change. The effective screening length is ε₀ times the barrier's change over the displacement field's, and is negative where that bonding outweighs the imperfect screening.", "either_electrode": {"electron_barrier_with_the_polarisation_pointing_away_less_towards_it_eV": {"r²SCAN+rVV10": 0.35, "PBEsol": 0.32, "LDA": 0.34, "RPBE": 0.35, "TASK": 0.44, "the_methods_agree_in_sign": "yes", "PBEsol_on_a_finer_k-mesh": 0.33}, "r²SCAN+rVV10_effective_screening_length_A": 0.018}}, "polarised_upwards": {"outcome": "It stays polar, with 96% of the bulk's polarisation across its middle.", "between_the_outermost_cation_planes_A": 24.99, "barriers_at_the_bottom_and_top_eV": {"HSE06's edges on r²SCAN+rVV10's line-up": {"for_electrons": [1.79, 1.44], "for_holes": [1.15, 1.49]}, "r²SCAN+rVV10": {"for_electrons": [1.27, 0.92], "for_holes": [0.77, 1.12]}, "PBEsol": {"for_electrons": [1.06, 0.74], "for_holes": [0.64, 0.95]}, "LDA": {"for_electrons": [1.01, 0.67], "for_holes": [0.62, 0.97]}, "RPBE": {"for_electrons": [1.1, 0.75], "for_holes": [0.68, 1.02]}, "TASK": {"for_electrons": [1.56, 1.11], "for_holes": [0.99, 1.43]}, "PBEsol_on_a_finer_k-mesh": {"for_electrons": [1.1, 0.76], "for_holes": [0.59, 0.93]}}, "upward_field_in_the_film_MV_per_cm": {"r²SCAN+rVV10": -1.4, "PBEsol": -1.3, "LDA": -1.4, "RPBE": -1.4, "TASK": -1.8}, "r²SCAN+rVV10_in_the_middle": {"upward_polarisation_of_its_structure_at_no_field_uC_per_cm2": 87.9, "upward_displacement_field_uC_per_cm2": 87.1, "strain_across_the_film_percent": -0.3}, "r²SCAN+rVV10_cation_planes_from_the_bottom": {"height_A": [0.0, 1.92, 4.14, 6.08, 8.3, 10.25, 12.47, 14.41, 16.63, 18.57, 20.8, 22.74, 24.99], "cations'_offset_above_their_layer's_anions_A": [0.46, 0.31, 0.45, 0.33, 0.45, 0.33, 0.45, 0.33, 0.44, 0.33, 0.45, 0.33, 0.46], "that_offset_in_the_bulk_A": [0.47, 0.34, 0.47, 0.34, 0.47, 0.34, 0.47, 0.34, 0.47, 0.34, 0.47, 0.34, 0.47], "states_at_the_Fermi_level_per_eV_and_cation": [0.13, 0.033, 0.0046, 0.0012, 0.00014, 4.6e-05, 1e-05, 2.6e-05, 4.4e-05, 0.00052, 0.0015, 0.01, 0.066], "cations'_mean_Bader_charge_e": [1.43, 2.29, 1.43, 2.29, 1.43, 2.29, 1.43, 2.29, 1.43, 2.29, 1.43, 2.29, 1.17]}, "r²SCAN+rVV10_interfaces": {"bottom": {"outermost_cations_to_the_electrode's_first_plane_A": 2.6, "that_plane's_buckling_A": 0.3, "outermost_non-metals'_heights_beyond_those_cations_A": {"O": [0.46]}, "contacts_from_the_film_to_the_electrode": [{"pair": "O–Pt", "per_nm2": 6.6, "shortest_and_mean_A": [1.99, 1.99]}, {"pair": "Pb–Pt", "per_nm2": 6.6, "shortest_and_mean_A": [2.75, 2.75]}], "Bader_charge_of_the_electrode's_nearer_half_e_per_nm2": 0.85, "outermost_non-metals'_mean_Bader_charges_e": {"O": -1.06}, "search": "Of 4 structures relaxed on PET-MAD, no other was distinct and low enough to try in DFT."}, "top": {"outermost_cations_to_the_electrode's_first_plane_A": 2.68, "that_plane's_buckling_A": 0.05, "outermost_non-metals'_heights_beyond_those_cations_A": {"O": [-0.46]}, "contacts_from_the_film_to_the_electrode": [{"pair": "Pb–Pt", "per_nm2": 6.6, "shortest_and_mean_A": [2.66, 2.66]}], "Bader_charge_of_the_electrode's_nearer_half_e_per_nm2": -2.08, "outermost_non-metals'_mean_Bader_charges_e": {"O": -1.16}, "search": "Of 4 structures relaxed on PET-MAD, no other was distinct and low enough to try in DFT."}}, "r²SCAN+rVV10_structure": {"formula": "Pb7O19Ti6Pt10", "cell_A": [[3.879, 0.0, 0.0], [0.0, 3.879, 0.0], [0.0, 0.0, 38.322]], "atoms_x_y_z_A": "Pt 1.94 0.00 -4.64; Pt 0.00 1.94 -4.64; Pt 0.00 0.00 -2.75; Pt 1.94 1.94 -2.45; O 1.94 1.94 -0.46; Pb 0.00 0.00 0.00; O 1.94 0.00 1.61; O 0.00 1.94 1.61; Ti 1.94 1.94 1.92; O 1.94 1.94 3.69; Pb 0.00 0.00 4.14; O 1.94 0.00 5.76; O 0.00 1.94 5.76; Ti 1.94 1.94 6.08; O 1.94 1.94 7.86; Pb 0.00 0.00 8.30; O 1.94 0.00 9.92; O 0.00 1.94 9.92; Ti 1.94 1.94 10.25; O 1.94 1.94 12.02; Pb 0.00 0.00 12.47; O 1.94 0.00 14.09; O 0.00 1.94 14.09; Ti 1.94 1.94 14.41; O 1.94 1.94 16.19; Pb 0.00 0.00 16.63; O 1.94 0.00 18.25; O 0.00 1.94 18.25; Ti 1.94 1.94 18.57; O 1.94 1.94 20.35; Pb 0.00 0.00 20.80; O 1.94 0.00 22.41; O 0.00 1.94 22.41; Ti 1.94 1.94 22.74; O 1.94 1.94 24.53; Pb 0.00 0.00 24.99; Pt 0.00 0.00 27.64; Pt 1.94 1.94 27.69; Pt 1.94 0.00 29.66; Pt 0.00 1.94 29.66; Pt 1.94 1.94 31.63; Pt 0.00 0.00 31.72"}}, "run_times": ["r²SCAN+rVV10 relaxation of the film's bulk crystal in VASP (5 atoms): 538 s on 32 vCPUs (AMD EPYC).", "r²SCAN+rVV10, PBEsol, LDA, RPBE, TASK band edges of the film's bulk crystal in VASP (5 atoms): 48 s on 32 vCPUs (AMD EPYC).", "r²SCAN+rVV10, HSE06 band edges of the film's bulk crystal in VASP (5 atoms): 689 s on 32 vCPUs (AMD EPYC).", "r²SCAN+rVV10 Berry phases and PBEsol optical permittivity of the film's bulk crystal in VASP (5 atoms): 880 s on 32 vCPUs (AMD EPYC).", "r²SCAN+rVV10 relaxation of an electrode's bulk crystal in VASP (4 atoms): 309 s on 16 vCPUs (AMD EPYC).", "search for an interface's structure with the learned potential PET-MAD, 2 runs (27 atoms): 49 to 50 s each on 8 vCPUs (Intel Xeon).", "first relaxation of a capacitor with the learned potential PET-MAD (42 atoms): 14 s on 8 vCPUs (AMD EPYC).", "r²SCAN+rVV10 relaxation of a capacitor in VASP, with steps from PET-MAD (42 atoms): 1,236 s on 32 vCPUs (Intel Xeon).", "r²SCAN+rVV10 single point of a capacitor in VASP, with Bader charges by critic2 (42 atoms): 239 s on 32 vCPUs (Intel Xeon).", "PBEsol, LDA, RPBE single points of a capacitor in VASP (42 atoms): 159 s on 32 vCPUs (AMD EPYC).", "PBEsol single point of a capacitor in VASP (42 atoms): 303 s on 32 vCPUs (AMD EPYC).", "r²SCAN+rVV10 single point of a capacitor with spin in VASP (42 atoms): 724 s on 32 vCPUs (Intel Xeon).", "TASK single point of a capacitor in VASP (42 atoms): 175 s on 32 vCPUs (AMD EPYC).", "r²SCAN+rVV10 band edges and Berry phase of a crystal that repeats the film's middle in VASP (5 atoms): 118 s on 32 vCPUs (AMD EPYC)."]}